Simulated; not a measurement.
{"formula": "Cu3Co(OH)6Cl2", "space_group": "P2_1", "property": "refractive index and optical absorption", "method": {"name": "r²SCAN+U by independent particles, moved to HSE06's gap, without excitons, local fields, phonons or spin–orbit coupling", "program": "dft", "known_error": "We have no test on magnets, and in our tests on 54 other crystals with direct gaps over 1.2 eV, it missed the refractive index measured below the gap by 3% on average."}, "notes": ["The onsets share the error of HSE06's gap. In our tests on 44 magnetic insulators of 3d metals, HSE06 missed the measured gap, mostly an edge of absorption, by 0.7 eV on average, and was usually too wide.", "Coordinates of k are in the reciprocal axes of the conventional cell.", "The remaining notes are on the crystal's structure and ground state.", "A non-collinear magnetic order, of which none was calculated, may be lower.", "r²SCAN+U can choose the wrong magnetic order, or give one to a crystal that really has none.", "With a U, an order of the d orbitals can distort a crystal far more than it really does."], "caution": "Some of these results are doubtful; see the notes after them.", "values": {"refractive_index_at_long_wavelengths": 1.82, "electronic_permittivity": 3.32, "refractive_index_at_589_nm": 1.87, "refractive_index_at_589_nm_by_polarisation": {"at 40° from a": 1.8, "at 30° from c": 1.89, "along b": 1.91}, "birefringence_at_long_wavelengths": 0.081, "birefringence_at_589_nm": 0.108, "abbe_number": 21, "onset_of_direct_absorption_at_1_per_μm_eV": 3.55, "onset_above_band_gap_eV": 0.02, "onset_of_direct_absorption_at_10_per_μm_eV": 3.85, "direct_absorption_at_589_nm_per_μm": 0, "efficiency_of_an_ideal_solar_cell_0.5_μm_thick_by_direct_absorption_percent": 1.1}, "structure": {"cell": {"a": 6.116, "b": 6.871, "c": 9.154, "beta": 100.18}, "sites": [["Cu", "2a", 0.0029, 0, 0.0003], ["Cu", "2a", 0.25, 0.7547, 0.7499], ["Cu", "2a", 0.4957, 0.0038, 0.4995], ["Co", "2a", 0.2499, 0.2516, 0.2504], ["O", "2a", 0.0228, 0.9409, 0.7913], ["O", "2a", 0.0313, 0.5638, 0.7956], ["O", "2a", 0.1622, 0.2508, 0.0163], ["O", "2a", 0.3375, 0.2558, 0.4837], ["O", "2a", 0.4729, 0.5656, 0.7062], ["O", "2a", 0.4732, 0.943, 0.7069], ["H", "2a", 0.0038, 0.0546, 0.7262], ["H", "2a", 0.0111, 0.4519, 0.7287], ["H", "2a", 0.2053, 0.257, 0.53], ["H", "2a", 0.2946, 0.2525, 0.9702], ["H", "2a", 0.493, 0.0559, 0.7728], ["H", "2a", 0.4925, 0.453, 0.7726], ["Cl", "2a", 0.1266, 0.7563, 0.438], ["Cl", "2a", 0.3735, 0.7565, 0.062]], "relaxed_in": "r²SCAN+U (U = 2.3 eV on Co)", "starting_structure": "a calculated one from the Open Quantum Materials Database"}, "ground_state": {"method": "r²SCAN+U", "program": "dft", "energy_above_hull_meV_per_atom": 0, "magnetic_order": "antiferromagnetic"}, "notes_on_the_results": {"notes": ["Every transition is moved up by 2.12 eV, which makes the least direct gap 3.53 eV, as in HSE06. That is also its band gap.", "The transition across r²SCAN+U's least direct gap, at the zone-boundary point k = (0.5, 0.5, 0), is weak: its Kane energy 2|p|²/m is 0.04 eV, as a mean over polarisations. No transition at that point up to 3.0 eV higher has a mean Kane energy of 1 eV.", "Some polarisation reaches 1 per μm at 3.53 eV, and at 3.64 eV all of them do, a spread of 0.10 eV. The first polarisation lies at 35° from c and the last at 42° from a, 87° apart.", "Up to 11 eV, the mean ε₂, smoothed by 0.1 eV, has peaks of 1.6 at 4.3 eV and 1.6 at 4.8 eV.", "The shift exceeds the gap that it corrects, so the strength of the absorption near the edge is uncertain. Where that absorption is strong, the index is uncertain too, even at long wavelengths. In a magnet one shift for all transitions is crude, and those within an ion's own shell, which colour many such crystals, are missing.", "The remaining notes are on the crystal's structure and ground state.", "The crystal's structure is within 0.1 Å of space group R-3m.", "The crystal's relaxation began in space group R-3m with 18 atoms in the primitive cell, and didn't keep that symmetry.", "The crystal has moments on Cu, which has no U, and in our tests on such compounds the gap in r²SCAN+U was typically a third of HSE06's."]}, "run_times": {"this_property": ["HSE06 single point with band energies (36 atoms, 24 k-points, bands at 5 k-points, spin-polarised): 6.6 min on 16 vCPUs (Intel Xeon).", "r²SCAN+U single point with independent-particle optics (36 atoms, 96 k-points, 24-point k-mesh for the optics, 230 bands, k·p interpolation between the k-points, spin-polarised): 4.4 min on 16 vCPUs (Intel Xeon).", "r²SCAN+U single point with independent-particle optics (36 atoms, 96 k-points, 1 k-point for the optics, 54 empty bands, spin-polarised): 6.6 min on 16 vCPUs (Intel Xeon).", "Together these used 4.7 vCPU-hours."]}}